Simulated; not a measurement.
{"formula": "NbPOCl8", "space_group": "Pnma", "property": "band gap", "method": {"name": "HSE06, without phonons or spin–orbit coupling, but for the values that name the coupling", "program": "dft", "known_error": ""}, "notes": ["HSE06's band edges were sought on its k-mesh, at points where the ground state's bands lie at or near their edges, and where its own levels pointed to a narrower gap. So a place that symmetry doesn't fix is usually taken from those bands, and is only rough.", "Coordinates of k are in the reciprocal axes of the conventional cell."], "values": {"band_gap_eV": 3.61, "gap_type": "indirect, but nearly direct", "valence_top_at": "Γ", "conduction_bottom_at": "zone-boundary point k = (0, 0.5, 0)", "least_direct_gap_eV": 3.63, "least_direct_gap_at": "near k = (0, 0, 0.39)", "band_gap_with_spin_orbit_eV": 3.59}, "structure": {"cell": {"a": 16.064, "b": 8.018, "c": 8.75}, "sites": [["Nb", "4c", 0.1447, 0.25, 0.0899], ["P", "4c", 0.0758, 0.25, 0.7114], ["O", "4c", 0.0714, 0.25, 0.8807], ["Cl", "4c", 0.019, 0.25, 0.2227], ["Cl", "4c", 0.228, 0.25, 0.3005], ["Cl", "4c", 0.2619, 0.25, 0.9216], ["Cl", "4c", 0.4629, 0.25, 0.8753], ["Cl", "8d", 0.1339, 0.0536, 0.628], ["Cl", "8d", 0.1365, 0.5382, 0.0619]], "relaxed_in": "r²SCAN+rVV10", "starting_structure": "a calculated one from the Materials Project"}, "ground_state": {"method": "r²SCAN+rVV10", "program": "dft", "energy_above_hull_meV_per_atom": 0, "band_gap_eV": 2.74, "magnetic_order": "none"}, "notes_on_the_results": {"notes": ["The gap with spin–orbit coupling is HSE06's, less the 0.02 eV that the coupling takes from the gap in r²SCAN on this structure."]}, "run_times": {"this_property": ["HSE06 single point with band energies (44 atoms, 4 k-points, bands at 7 k-points): 63 s on 32 vCPUs (Intel Xeon).", "r²SCAN single point (44 atoms, 8 k-points): 31 s on 4 vCPUs (Intel Xeon).", "r²SCAN single point (44 atoms, 48 k-points): 27 s on 16 vCPUs (Intel Xeon).", "r²SCAN single point with band energies, 3 runs (44 atoms, 8 k-points): from 14 s (bands at 7 k-points) to 34 s (bands at 19 k-points) on 16 vCPUs (Intel Xeon), summing to 74 s.", "r²SCAN+SOC single point with band energies (44 atoms, 8 k-points, with a search for the band edges over many further k-points): 58 s on 16 vCPUs (Intel Xeon).", "Together these used 78 vCPU-minutes.", "Of these, the runs added for a study of the band edges with spin–orbit coupling (methods run: r²SCAN, r²SCAN+SOC) used 44 vCPU-minutes.", "A calculation may also rest on runs that weren't added for it."]}}